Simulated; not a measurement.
{"material": "amorphous Si₃N₄", "defect": "Sn in place of Si", "method": "These results are calculated by density functional theory, in the hybrid HSE06 unless a key names another functional. The film is modelled by 6 periodic cells, with no surface, which were chosen from 32 for a low energy, a wide gap and few dangling bonds. First learned NEP potentials quenched them from the melt at about 20 K/ps and a chosen density, with springs against gas molecules, and the learned PET-MAD-S 1.6 annealed those. r²SCAN then aged each by keeping whichever of over 100 local disturbances lowered it, and r²SCAN+rVV10 relaxed it to zero stress. Plain r²SCAN then relaxed its atoms once more. Each site is a random Si atom of a cell. The film only relaxes about the defect, and isn't melted or annealed with it, so an impurity that was there during growth may be bonded otherwise. Our plane-wave PAW DFT code relaxed each charge at fixed volume and spin, first in r²SCAN (500 eV) from distorted starts and from the neighbouring charges' structures, and then in HSE06 (450 eV) from the best of those, at Γ. Spin–orbit coupling and zero-point motion are left out. Charged cells have Kumagai and Oba's correction, and vertical levels that of Gake et al., both in our own code, with the film's dielectric constants from perturbation theory in r²SCAN, at Γ in one to three of its cells.", "known_error": "In our tests, mostly on vacancies, H and main-group guests in oxides and nitrides, a site's thermodynamic level in HSE06 moved by 0.05 eV in VASP at the same structures (root mean square), by 0.2 in a cell four times as large, and by 0.2 with 60% more starts, which moved a mean of six sites by 0.1. Most hardly moved, and a few by 1 eV or more. Those starts moved HSE06's vertical levels by 0.4 eV, and formation energies in both HSE06 and r²SCAN by 0.2, apart from two sites in Si₃N₄. Where we compared them, HSE06's gaps of such cells lay from about 1.5 eV under measured ones (SiO₂ and AlN) to about 1 over (Nb₂O₅), so whether a level near an edge is in a real film's gap isn't settled.", "check_against_measurements": "We found no measured level of an identified defect in an amorphous nitride. In HSE06, eleven vertical levels in amorphous oxides were 0.9 eV from measured absorption, photoemission and detrapping energies (root mean square), which misses our bar of 0.6, though an absorption also has the attraction that these leave out. The error in a change was 1.2 eV, against 2.1 for predicting none. HSE06's thermodynamic levels in two silicate glasses failed against redox potentials in melts: under 80% of pairs were in order, and changes were worse than predicting none. A melt compensates each charge and these cells don't, and the errors follow the defect's charge, by about 1 eV for each unit.", "definitions": "A level is the Fermi level at which two relaxed charges are equal in energy, whatever barrier lies between them. A vertical level keeps the atoms of its first charge, and has no attraction between electron and hole. Each method's edges are its own highest filled and lowest empty levels of the same cell with nothing added. They can be tail states, and they and the film's own traps can lie on the miscoordinated atoms that a fast quench leaves. U is the level at which a charge gains an electron less that at which it loses one. It is given only at sites where every carrier is on or beside the defect, and the spin on the Sn changes in both steps with no bond between anions made or broken, so its mean needn't be the difference of the mean levels. A carrier counts as spread if under about half of it lies in a sphere of 15 atoms' volume. So small a cell can't hold a shallow, hydrogen-like state. A state with no unpaired electron is spin-restricted. Each method has its own state of each charge, which is the lowest that it found, except that one with a spread carrier has to be 0.7 eV lower to count, and one with a carrier trapped elsewhere 0.5 eV. Charges that weren't tried can be lower, as the film itself can trap further carriers. A bond is any contact within 0.45 Å of the covalent radii's sum that no third atom bridges at over 80°. Formation energies have the Fermi level at the method's own valence edge, and exchange atoms with grey Sn and Si. They leave out what the glass itself gained, where undoing the defect shows a gain. If the Sn held all the change, its formal valence would be the charge plus 4. An atom's spin or share is that in its Voronoi cell.", "charges_tried": ["+1", "0", "−1", "−2"], "site": "4 of 6", "place_angstrom": [10.42, 4.69, 4.07], "bonds_of_the_Si_that_was_there_in_r2scan": "N at 1.65, N at 1.73, N at 1.78, N at 1.79 Å", "the_host_cells_atoms_by_number_of_bonds_in_r2scan": {"N": {"2": 3, "3": 56, "4": 5}, "Si": {"4": 46, "5": 2}}, "structure_before_relaxing_made_from_the_r2scan_host": {"lattice_angstrom": [[10.895, -0.11, -0.23], [-0.111, 10.593, 0.037], [-0.231, 0.037, 10.568]], "positions_angstrom": {"N1": [8.18, 4.23, 0.93], "N2": [6.52, 0.1, 9.46], "N3": [7.82, 9.2, 4.79], "N4": [3.16, 2.53, 0.58], "N5": [0.16, 4.86, 8.09], "N6": [5.73, 0.32, 6.84], "N7": [5.23, 3.56, 2.25], "N8": [5.9, 0.13, 4.06], "N9": [1.57, 10.33, 7.78], "N10": [7.11, 6.58, 0.59], "N11": [5.29, 4.15, 7.15], "N12": [2.09, 9.65, 10.44], "N13": [7.27, 9.54, 2.02], "N14": [4.32, 7.58, 6.56], "N15": [3.23, 3.65, 5.17], "N16": [2.48, 4.24, 2.72], "N17": [7.47, 2.34, 8.16], "N18": [1.25, 0.19, 2.22], "N19": [9.86, 2.35, 6.88], "N20": [9.54, 6.27, 9.98], "N21": [8.59, 1.46, 0.4], "N22": [4.88, 6.47, 9.06], "N23": [1.02, 7.09, 6.51], "N24": [9.58, 3.28, 4.01], "N25": [4.81, 5.26, 4.49], "N26": [6.9, 1.74, 2.34], "N27": [1.92, 1.7, 6.45], "N28": [6.91, 8.38, 7.76], "N29": [8.71, 10.39, 7.96], "N30": [4.51, 9.2, 8.72], "N31": [4.66, 8.19, 0.63], "N32": [4.71, 6.1, 1.79], "N33": [8.92, 7.16, 2.11], "N34": [7.29, 5.13, 8.63], "N35": [2.18, 9.92, 4.8], "N36": [9.76, 3.53, 9.56], "N37": [10.87, 2.75, 1.55], "N38": [7.17, 5.26, 3.31], "N39": [8.37, 8.78, 10.25], "N40": [5.85, 2.62, 10.38], "N41": [7.79, 4.11, 5.99], "N42": [1.22, 1.8, 4.05], "N43": [1.27, 2.48, 8.97], "N44": [5.33, 8.03, 3.6], "N45": [9.33, 7.93, 6.5], "N46": [3.6, 4.05, 9.38], "N47": [-0.28, 8.82, 8.97], "N48": [2.66, 8.55, 2.48], "N49": [1.31, 4.8, 0.21], "N50": [10.42, 10.21, 5.78], "N51": [2.99, 6.85, 4.39], "N52": [9.47, 0.51, 3.03], "N53": [5.72, 2.46, 4.88], "N54": [2.82, 5.52, 7.28], "N55": [0.02, 5.5, 2.73], "N56": [2.38, 7.81, 8.79], "N57": [3.78, 1.49, 3.0], "N58": [8.13, 1.24, 5.53], "N59": [3.88, 1.31, 8.79], "N60": [9.49, 5.95, 4.81], "N61": [0.95, 4.51, 5.32], "N62": [0.29, 7.95, 4.06], "N63": [0.25, 8.2, 1.18], "N64": [6.75, 6.78, 5.57], "Si65": [7.53, 9.54, 8.91], "Si66": [2.08, 3.61, 10.06], "Si67": [6.29, 0.96, 5.51], "Si68": [5.5, 5.11, 2.94], "Si69": [5.27, 7.87, 7.98], "Si70": [10.62, 7.15, 2.35], "Si71": [8.03, 5.71, 1.96], "Si72": [4.94, 7.01, 5.02], "Si73": [5.34, 6.65, 0.23], "Si74": [1.35, 0.1, 6.06], "Si75": [7.65, 8.09, 6.18], "Si76": [7.79, 5.53, 4.99], "Si77": [4.2, 5.05, 8.19], "Si78": [5.13, 0.16, 8.33], "Si79": [10.46, 7.28, 5.35], "Si80": [6.63, 3.06, 1.33], "Si81": [-0.21, 3.17, 8.38], "Si82": [4.85, 3.74, 5.55], "Si83": [8.1, 0.59, 1.91], "Si84": [1.75, 2.88, 5.28], "Si85": [2.38, 0.58, 3.5], "Si86": [2.02, 8.28, 4.08], "Si87": [7.11, 1.65, 9.69], "Si88": [3.44, 8.7, 9.91], "Si89": [10.62, 5.05, 9.49], "Si90": [6.99, 3.97, 7.55], "Si91": [8.9, 2.9, 5.45], "Si92": [9.89, 9.35, 7.28], "Si93": [9.53, 2.9, 0.5], "Si94": [7.93, 5.56, 10.0], "Si95": [7.91, 8.21, 1.15], "Si96": [9.12, -0.08, 4.68], "Si97": [0.98, 4.37, 1.87], "Si98": [1.35, 9.15, 8.96], "Si99": [4.19, 7.75, 2.26], "Si100": [2.68, 7.22, 7.19], "Si101": [3.54, 2.98, 2.14], "Si102": [11.0, 1.32, 2.58], "Si103": [2.93, 5.1, 4.26], "Si104": [5.48, 1.63, 3.37], "Si105": [6.51, 9.3, 3.63], "Si106": [1.56, 9.36, 1.39], "Si107": [1.18, 5.39, 6.84], "Si108": [2.27, 1.35, 8.1], "Si109": [8.53, 1.32, 7.27], "Si110": [9.9, 7.98, 10.1], "Si111": [4.21, 2.55, 9.93], "Sn112": [10.42, 4.69, 4.07]}}, "gap_in_hse06_ev": 4.14, "gap_in_r2scan_ev": 3.26, "levels": [{"charges": "+1/0", "above_valence_edge_in_hse06_ev": 0.6, "below_conduction_edge_in_hse06_ev": 3.54, "above_valence_edge_in_r2scan_ev": 0.04, "notes_on_hse06": ["Here a carrier lies mainly on the film's atoms beyond the defect's first neighbours at charge +1, in a trap that the film has anyway or that the defect made."]}, {"charges": "0/−1", "above_valence_edge_in_hse06_ev": 2.57, "below_conduction_edge_in_hse06_ev": 1.57, "above_valence_edge_in_r2scan_ev": 1.88}, {"charges": "−1/−2", "above_valence_edge_in_hse06_ev": 1.62, "below_conduction_edge_in_hse06_ev": 2.52, "above_valence_edge_in_r2scan_ev": 1.06}, {"charges": "0/−2", "above_valence_edge_in_hse06_ev": 2.09, "below_conduction_edge_in_hse06_ev": 2.04, "above_valence_edge_in_r2scan_ev": 1.47}], "vertical_levels": [{"from_charge": "−1", "to_charge": "0", "above_valence_edge_in_hse06_ev": 0.71, "below_conduction_edge_in_hse06_ev": 3.43}, {"from_charge": "−1", "to_charge": "−2", "above_valence_edge_in_hse06_ev": 2.99, "below_conduction_edge_in_hse06_ev": 1.15}, {"from_charge": "−2", "to_charge": "−1", "above_valence_edge_in_hse06_ev": 0.48, "below_conduction_edge_in_hse06_ev": 3.66}], "u_by_charge_in_hse06_ev": {"−1": -0.95}, "states_in_hse06": [{"charge": "+1", "unpaired_electrons": 1, "carriers": "some trapped elsewhere in the film", "lowest_of_the_charges_tried_at_fermi_levels": "below 0.60 eV", "formation_energy_in_r2scan_ev": 4.66, "correction_included_in_hse06_ev": 0.35, "bonds_of_the_added_Sn": "N at 1.96, N at 1.98, N at 1.99, N at 2.00 Å", "atoms_with_most_spin": [{"atom": "N18", "spin": 0.84, "from_the_added_atom_angstrom": 5.5, "bonds": "Si at 1.72, Si at 1.73 Å"}], "other_minima": [{"uncorrected_energy_over_this_in_hse06_ev": 0.28, "unpaired_electrons": 1}], "unpaired_electrons_tried_in_either_method": [1], "starts": {"HSE06": 3, "r²SCAN": 16}, "largest_force_ev_per_angstrom": 0.023, "relaxed_positions_of_atoms_that_moved_over_0.15_angstrom": {"N18": [1.4, 0.15, 2.08], "N24": [9.54, 3.0, 4.0], "N27": [2.05, 1.62, 6.42], "N37": [10.8, 2.91, 1.66], "N48": [2.65, 8.38, 2.43], "N55": [0.13, 5.68, 2.48], "N60": [9.36, 6.1, 4.86], "N61": [0.91, 4.31, 5.6], "Si102": [10.53, 1.91, 3.08], "Si106": [1.66, 9.26, 1.32]}}, {"charge": "0", "unpaired_electrons": 0, "lowest_of_the_charges_tried_at_fermi_levels": "above 0.60 eV and below 2.09 eV", "formation_energy_in_r2scan_ev": 4.7, "bonds_of_the_added_Sn": "N at 1.97, N at 1.98, N at 1.99, N at 2.01 Å", "unpaired_electrons_tried_in_either_method": [0], "starts": {"HSE06": 2, "r²SCAN": 10}, "largest_force_ev_per_angstrom": 0.015, "relaxed_positions_of_atoms_that_moved_over_0.15_angstrom": {"N24": [9.57, 2.96, 3.99], "N27": [2.06, 1.63, 6.45], "N37": [10.81, 2.9, 1.65], "N55": [0.13, 5.68, 2.48], "N60": [9.37, 6.08, 4.85], "N61": [0.91, 4.31, 5.61], "Si85": [2.24, 0.62, 3.41], "Si102": [10.58, 1.84, 3.05]}}, {"charge": "−1", "unpaired_electrons": 1, "carriers": "on or beside the defect", "formation_energy_in_r2scan_ev": 6.58, "correction_included_in_hse06_ev": -0.04, "bonds_of_the_added_Sn": "N at 2.01, N at 2.05, N at 2.05, N at 2.23 Å", "atoms_with_most_spin": [{"atom": "Sn112", "spin": 0.33}, {"atom": "N61", "spin": 0.2, "from_the_added_atom_angstrom": 2.0, "bonds": "Si at 1.70, Si at 1.70, Sn at 2.05 Å"}, {"atom": "N55", "spin": 0.14, "from_the_added_atom_angstrom": 2.2, "bonds": "Si at 1.80, Si at 1.84, Si at 1.89, Sn at 2.23 Å"}], "unpaired_electrons_tried_in_either_method": [1], "starts": {"HSE06": 2, "r²SCAN": 19}, "largest_force_ev_per_angstrom": 0.013, "relaxed_positions_of_atoms_that_moved_over_0.15_angstrom": {"N5": [0.08, 4.95, 8.23], "N10": [7.06, 6.78, 0.36], "N15": [3.2, 3.78, 5.08], "N16": [2.45, 4.35, 2.62], "N23": [1.03, 6.95, 6.46], "N24": [9.64, 3.06, 4.05], "N27": [2.26, 1.53, 6.41], "N37": [10.77, 2.83, 1.64], "N38": [7.37, 5.18, 3.31], "N48": [2.66, 8.4, 2.4], "N55": [-0.35, 5.56, 2.38], "N61": [0.82, 3.95, 6.11], "Si68": [5.68, 5.14, 2.87], "Si70": [10.55, 7.29, 2.27], "Si71": [8.66, 5.47, 2.2], "Si84": [1.87, 2.8, 5.42], "Si85": [2.24, 0.63, 3.39], "Si94": [7.82, 5.67, 10.06], "Si102": [10.54, 1.9, 3.11], "Si103": [3.06, 5.18, 4.08], "Si107": [1.21, 5.3, 7.06], "Sn112": [10.86, 4.69, 4.22]}}, {"charge": "−2", "unpaired_electrons": 0, "carriers": "on or beside the defect", "lowest_of_the_charges_tried_at_fermi_levels": "above 2.09 eV", "formation_energy_in_r2scan_ev": 7.64, "correction_included_in_hse06_ev": 0.25, "bonds_of_the_added_Sn": "N at 2.04, N at 2.09, N at 2.24, N at 2.32, Si at 2.79 Å", "unpaired_electrons_tried_in_either_method": [0, 2], "starts": {"HSE06": 2, "r²SCAN": 33}, "largest_force_ev_per_angstrom": 0.03, "relaxed_positions_of_atoms_that_moved_over_0.15_angstrom": {"N5": [0.08, 5.06, 8.26], "N10": [7.07, 6.79, 0.36], "N15": [3.15, 3.79, 5.13], "N16": [2.46, 4.34, 2.58], "N24": [9.69, 3.12, 4.08], "N27": [2.32, 1.48, 6.41], "N37": [10.77, 2.81, 1.64], "N38": [7.37, 5.17, 3.32], "N43": [1.35, 2.54, 8.84], "N48": [2.66, 8.4, 2.4], "N55": [-0.35, 5.55, 2.37], "N61": [0.81, 3.81, 6.4], "Si68": [5.67, 5.13, 2.89], "Si71": [8.69, 5.44, 2.22], "Si81": [-0.05, 3.31, 8.09], "Si84": [1.86, 2.78, 5.5], "Si85": [2.24, 0.65, 3.41], "Si89": [10.5, 5.0, 9.6], "Si94": [7.82, 5.65, 10.08], "Si102": [10.54, 1.93, 3.14], "Si103": [2.86, 5.17, 4.12], "Si107": [1.24, 5.33, 7.11], "Sn112": [11.02, 4.72, 4.29]}}]}